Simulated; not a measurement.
{"title": "SiCl₄(g) → SiCl₃* + Cl*, at the two atoms of one dimer (bare Si and bare Si) on otherwise H-covered Si(001)-2×1", "sort": "dissociative adsorption", "process": "epitaxy on Si from the vapour, or its doping, pretreatment or contamination", "equation": "SiCl₄(g) → SiCl₃* + Cl*", "surface": "H-covered Si(001)-2×1: rows of dimers, eight to a cell. Each dangling bond bears H, except at the reacting site. The site is the two atoms of one dimer (Si and Si), which are bare. What it costs to uncover a site isn't counted. In the equation, * marks a group on the surface.", "molecules": ["silicon tetrachloride"], "series": [{"series": "dissociative adsorption, as the reaction changes (crystal: Si; face: (001)-2×1; cover of the other sites: H; at the two atoms of one dimer (bare Si and bare Si))", "what_changes": "the reaction", "here": "SiCl₄(g) → SiCl₃* + Cl*"}, {"series": "dissociative adsorption, as the crystal changes (reaction: SiCl₄(g) → SiCl₃* + Cl*; face: (001)-2×1; cover of the other sites: H; site: the two atoms of one dimer)", "what_changes": "the crystal", "here": "Si, at the two atoms of one dimer (bare Si and bare Si)"}, {"series": "dissociative adsorption, as the face changes (reaction: SiCl₄(g) → SiCl₃* + Cl*; crystal: Si; cover of the other sites: H)", "what_changes": "the face", "here": "(001)-2×1, at the two atoms of one dimer (bare Si and bare Si)"}, {"series": "dissociative adsorption, as the cover of the other sites changes (reaction: SiCl₄(g) → SiCl₃* + Cl*; crystal: Si; face: (001)-2×1; at the two atoms of one dimer (bare Si and bare Si))", "what_changes": "the cover of the other sites", "here": "H"}, {"series": "dissociative adsorption, as the site changes (reaction: SiCl₄(g) → SiCl₃* + Cl*; crystal: Si; face: (001)-2×1; cover of the other sites: H)", "what_changes": "the site", "here": "at the two atoms of one dimer (bare Si and bare Si)"}, {"series": "dissociative adsorption, as the site's atoms change (reaction: SiCl₄(g) → SiCl₃* + Cl*; crystal: Si; face: (001)-2×1; cover of the other sites: H; site: the two atoms of one dimer)", "what_changes": "the site's atoms", "here": "at the two atoms of one dimer (bare Si and bare Si)"}], "method": {"slab": "The slab has 7 atomic layers, and was built at the bulk's r²SCAN+rVV10 lattice constants. Its lowest two layers are held, as is the underside's ending of H. The top's reconstruction and cover were chosen, and weren't tested against others. For this record DFT relaxed all but the 64 held atoms of the slab's 158 (Si₁₁₂H₄₆), in a periodic cell of 15.37 by 15.37 Å at 90° (2.36 nm²) that is 27.5 Å high.", "dft": "Plane-wave PAW DFT in our DFT code, with a cutoff of 510 eV (around which the plane waves fade out), the single k-point (0.25, 0.25), Gaussian smearing of 0.02 eV and a dipole correction. Each gas is one molecule in a box, at the same cutoff. Structures were converged on r²SCAN+rVV10's own forces, to 0.03 eV/Å unless a doubt says otherwise, by our optimiser, in which a learned potential only chooses the next point. Each energy is then a single point with a search for lower electronic states, magnetic ones included. The values in HSE06-D3(BJ), rev-vdW-DF2 and RPBE are such single points on r²SCAN+rVV10's structures, and not those methods' own minima or saddles. RPBE has no dispersion term, so can put a state that dispersion binds, as it does a large adsorbed molecule, far too high.", "search": "Paths were searched with the potential PET-MAD (PET-MAD-S 1.6, learned from r²SCAN without spin), with D3(BJ) added. From 2 choices of reacting atoms it relaxed 96 poses with the bonds half made, tried to climb from 2 of them to saddles, and drove the bonds from 10 other starts, and found 10 paths, repeats included. 2 of the lowest paths were then tried in DFT. The record gives one that runs downhill from the gas if there is one, and otherwise the lowest, preferring those without side reactions. Each saddle has a negative curvature in DFT, and was followed down on both sides. A lower path, or another reaction altogether, may exist. Any barrier between the gas and the path's start wasn't searched for in DFT.", "clusters": "A value “on a cluster” is the slab's in HSE06-D3(BJ), plus the named method's less HSE06-D3(BJ)'s on H12Cl4Si10, which is cut from each structure around the reacting atoms, with H on its 12 cut bonds. A gas is its own cluster. Those runs are our DFT code's, all-electron and scalar-relativistic, with the functionals in x2c-TZVPPall with added diffuse functions, and with no counterpoise correction. Whatever the cluster leaves out, such as most of a molecule's binding by dispersion, stays the hybrid's. As a test of the cut, the change from r²SCAN+rVV10 to HSE06-D3(BJ) in the barrier differs by 0.00 eV between cluster and slab, or 1% of that value.", "zero_point_terms": "They are harmonic, from the vibrations of 11 atoms at and around the reacting bonds, with all the others held. Each is for r²SCAN+rVV10's own states, and needn't suit a method whose value is between others.", "warnings": "The optimiser's points go through the program's interface for dynamics, which can warn of a trajectory's energy whenever the search jumps to an unrelated structure. A real change of electronic state at a given structure shows against its single point, and is then listed as a doubt."}, "known_errors": ["This sort of step missed our check against measurements. Against 3 measured activation energies of hydrides' and HCl's sticking on Si(001) and Ge(001), with zero-point terms added and the lowest of our mechanisms for each, r²SCAN+rVV10 was off by 0.33 eV on average (98% of their mean size), and too low in each. On the same structures the error was 0.26 eV (77%) in HSE06-D3(BJ), 0.21 eV (62%) in rev-vdW-DF2, 0.19 eV (57%) in RPBE. An apparent activation energy of sticking is only a rough measure of the saddle's energy from the gas.", "In 94 random steps of this kind, a second search with two to four times the tries found a path more than 0.1 eV lower, or one with no barrier, in 6, where barriers averaged 1.0 eV. Six slower ones hadn't ended, and neither search can find a mechanism that wasn't among its routes.", "On our structures, mostly of non-metals, VASP's single points repeated 133 of r²SCAN+rVV10's barriers to 0.008 eV on average (1% of their mean size), and 159 reaction energies to 0.012 eV (1%). A finer k-mesh moved such values by under 0.01 eV on average (under 1%), and by 0.17 eV at most.", "Energies are electronic ones, extrapolated to no smearing, with no zero-point, thermal or entropy terms and no spin–orbit coupling. They hold for this slab and coverage, and the slab's size wasn't varied for this case."], "reacting_bonds": {"site_and_mechanism": "SiCl₃ goes to a surface Si atom and Cl to the other", "bonds_to_form": ["Si159–Si11", "Cl160–Si12"], "bonds_to_break": ["Si159–Cl160"]}, "outcome": "One saddle was found on the path.", "values": [{"quantity": "barrier", "definition": "The energy of the saddle less that of the path's start.", "eV": {"r²SCAN+rVV10": 0.34, "HSE06-D3(BJ)": 0.3, "rev-vdW-DF2": 0.31, "RPBE": 0.47, "ωB97M-V on a cluster": 0.37}, "agreement": "The slab's 3 methods with dispersion span 0.04 eV, or 12% of r²SCAN+rVV10's value.", "zero_point_term_to_add_eV": {"r²SCAN+rVV10": 0.0}}, {"quantity": "saddle's energy from the gas", "definition": "The energy of the saddle less that of the reactants apart. It's negative where the saddle lies below the gas's level.", "eV": {"r²SCAN+rVV10": -0.03, "HSE06-D3(BJ)": -0.25, "rev-vdW-DF2": -0.07, "RPBE": 0.67, "ωB97M-V on a cluster": -0.15}, "agreement": "The slab's 3 methods with dispersion agree on the sign, and span 0.22 eV.", "zero_point_term_to_add_eV": {"r²SCAN+rVV10": 0.0}}, {"quantity": "reverse barrier", "definition": "The energy of the saddle less that of the path's end.", "eV": {"r²SCAN+rVV10": 2.57, "HSE06-D3(BJ)": 2.61, "rev-vdW-DF2": 2.4, "RPBE": 2.21, "ωB97M-V on a cluster": 2.61}, "agreement": "The slab's 3 methods with dispersion span 0.21 eV, or 8% of r²SCAN+rVV10's value.", "zero_point_term_to_add_eV": {"r²SCAN+rVV10": -0.03}}, {"quantity": "largest rise", "definition": "Each method's own largest rise from one state to a later one, between the reactants and the products, among the states that it calculated. In r²SCAN+rVV10 it's from the path's start to the saddle.", "eV": {"r²SCAN+rVV10": 0.34, "HSE06-D3(BJ)": 0.3, "rev-vdW-DF2": 0.31, "RPBE": 0.67, "ωB97M-V on a cluster": 0.37}, "agreement": "The slab's 3 methods with dispersion span 0.04 eV, or 12% of r²SCAN+rVV10's value.", "zero_point_term_to_add_eV": {"r²SCAN+rVV10": 0.0}}, {"quantity": "adsorption energy", "definition": "The energy of the path's start less that of the reactants apart. It's negative where the gas binds, before it reacts. Only places near the reacting sites were searched.", "eV": {"r²SCAN+rVV10": -0.37, "HSE06-D3(BJ)": -0.55, "rev-vdW-DF2": -0.39, "RPBE": 0.2, "ωB97M-V on a cluster": -0.51}, "agreement": "The slab's 3 methods with dispersion agree on the sign, and span 0.18 eV, or 49% of r²SCAN+rVV10's value. RPBE, without dispersion, has the opposite sign to r²SCAN+rVV10.", "zero_point_term_to_add_eV": {"r²SCAN+rVV10": 0.01}}, {"quantity": "reaction energy", "definition": "The energy of the path's end less that of the reactants apart. It's negative where the step releases energy. The product is the minimum in which this path ends, and may not be the lowest.", "eV": {"r²SCAN+rVV10": -2.6, "HSE06-D3(BJ)": -2.86, "rev-vdW-DF2": -2.47, "RPBE": -1.54, "ωB97M-V on a cluster": -2.76}, "agreement": "The slab's 3 methods with dispersion agree on the sign, and span 0.39 eV, or 15% of r²SCAN+rVV10's value. RPBE, without dispersion, has the same sign as r²SCAN+rVV10.", "zero_point_term_to_add_eV": {"r²SCAN+rVV10": 0.03}}], "rate_constants": {"about": "log₁₀ of rates in s⁻¹ over one saddle at one site, by harmonic transition-state theory. Each takes its method's energies, and r²SCAN+rVV10's quantum vibrations of the atoms that the zero-point terms cover, with those under 50 cm⁻¹ raised to that. The spread is that of the methods with dispersion. It isn't the whole error, since tunnelling, other paths, anharmonic motion and the other atoms' entropy are left out. None is given where a barrier is too low for the theory, or from a molecule that the method binds by under 3kT. They haven't been checked against measurements, and aren't rates of growth or etching.", "tables": [{"of": "From the gas over the saddle. It's for a free site and an ideal gas at 1 Torr, and holds while adsorbed molecules mostly desorb again. None is given where they would mostly fill the site.", "rates": [{"celsius": 400, "log10_per_second": {"r²SCAN+rVV10": 1.2, "HSE06-D3(BJ)": 2.8, "rev-vdW-DF2": 1.5, "RPBE": -4.0, "ωB97M-V on a cluster": 2.0}, "spread_in_decades": 1.6}, {"celsius": 600, "log10_per_second": {"r²SCAN+rVV10": 1.4, "HSE06-D3(BJ)": 2.6, "rev-vdW-DF2": 1.6, "RPBE": -2.7, "ωB97M-V on a cluster": 2.0}, "spread_in_decades": 1.2}, {"celsius": 800, "log10_per_second": {"r²SCAN+rVV10": 1.5, "HSE06-D3(BJ)": 2.5, "rev-vdW-DF2": 1.7, "RPBE": -1.8, "ωB97M-V on a cluster": 2.0}, "spread_in_decades": 1.0}, {"celsius": 1000, "log10_per_second": {"r²SCAN+rVV10": 1.6, "HSE06-D3(BJ)": 2.5, "rev-vdW-DF2": 1.8, "RPBE": -1.2, "ωB97M-V on a cluster": 2.1}, "spread_in_decades": 0.9}]}, {"of": "From the path's start over the saddle. The molecule can desorb instead, so this doesn't rank gases by how readily they react.", "rates": [{"celsius": 400, "log10_per_second": {"r²SCAN+rVV10": 9.5, "HSE06-D3(BJ)": 9.8, "rev-vdW-DF2": 9.7, "RPBE": null, "ωB97M-V on a cluster": 9.3}, "spread_in_decades": 0.5}, {"celsius": 600, "log10_per_second": {"r²SCAN+rVV10": 10.1, "HSE06-D3(BJ)": 10.3, "rev-vdW-DF2": 10.2, "RPBE": null, "ωB97M-V on a cluster": 9.9}, "spread_in_decades": 0.4}, {"celsius": 800, "log10_per_second": {"r²SCAN+rVV10": 10.5, "HSE06-D3(BJ)": 10.7, "rev-vdW-DF2": 10.6, "RPBE": null, "ωB97M-V on a cluster": 10.3}, "spread_in_decades": 0.4}, {"celsius": 1000, "log10_per_second": {"r²SCAN+rVV10": 10.7, "HSE06-D3(BJ)": 10.9, "rev-vdW-DF2": 10.8, "RPBE": null, "ωB97M-V on a cluster": 10.6}, "spread_in_decades": 0.3}]}, {"of": "Backwards from the path's end over the saddle.", "rates": [{"celsius": 400, "log10_per_second": {"r²SCAN+rVV10": -6.3, "HSE06-D3(BJ)": -6.7, "rev-vdW-DF2": -5.1, "RPBE": -3.6, "ωB97M-V on a cluster": -6.7}, "spread_in_decades": 1.6}, {"celsius": 600, "log10_per_second": {"r²SCAN+rVV10": -2.0, "HSE06-D3(BJ)": -2.2, "rev-vdW-DF2": -1.0, "RPBE": 0.1, "ωB97M-V on a cluster": -2.2}, "spread_in_decades": 1.2}, {"celsius": 800, "log10_per_second": {"r²SCAN+rVV10": 0.8, "HSE06-D3(BJ)": 0.6, "rev-vdW-DF2": 1.6, "RPBE": 2.5, "ωB97M-V on a cluster": 0.6}, "spread_in_decades": 1.0}, {"celsius": 1000, "log10_per_second": {"r²SCAN+rVV10": 2.7, "HSE06-D3(BJ)": 2.5, "rev-vdW-DF2": 3.4, "RPBE": 4.1, "ωB97M-V on a cluster": 2.5}, "spread_in_decades": 0.9}]}]}, "notes": ["HSE06-D3(BJ)'s values, and those on a cluster that build on them, are less sure, since the program warned of the surface before the step and the path's start (dispersion reference change)."], "states": {"about": "All of these are r²SCAN+rVV10's, unless a key names another method. An atom's number is its place in the cell, and a bonded neighbour is any atom within about 1.3 times the sum of the covalent radii, which at a saddle can be a mere contact. Energies count from the surface before the step, with any arriving gas far away. An imaginary wavenumber is from DFT's curvature along a direction that the optimiser's model gave, so its size is a lower limit. Bader's charges are left out where their basins were doubtful, and on a slab with covalent bonds between like atoms, where their signs can mislead. Löwdin's are on another scale, and are too positive by the electrons that their orbitals miss, as their mean shows. A slab's gap and edges are those of the whole thin slab at its k-points, surface states and underside included, so they aren't the material's own. Those points omit Γ, so they can overstate even the slab's gap, and serve only to compare states. Where a molecule has no bound empty level, its LUMO is a state of its box. The dipole is the whole cell's, and is positive where its positive end is on top.", "in_order": [{"state": "the surface before the step", "is": "a minimum", "bonded_neighbours_Å": {"Si11": "Si12 2.30, Si23 2.38, Si27 2.38", "Si12": "Si11 2.30, Si28 2.33, Si24 2.33"}, "loewdin_charges_e": {"Si11": -0.14, "Si12": 0.22, "mean of all atoms": 0.04}, "gap_eV": {"r²SCAN+rVV10": 1.17, "HSE06-D3(BJ)": 1.56}, "band_edges_from_the_vacuum_eV": {"r²SCAN+rVV10": {"highest_filled": -5.15, "lowest_empty": -3.97}, "HSE06-D3(BJ)": {"highest_filled": -5.33, "lowest_empty": -3.77}}, "dipole_e_Å": 0.14}, {"state": "the arriving gas", "is": "a molecule of SiCl₄", "lengths_Å": {"Si159–Cl160": 2.02}, "bonded_neighbours_Å": {"Si159": "Cl160 2.02, Cl161 2.02, Cl162 2.02, Cl163 2.02", "Cl160": "Si159 2.02"}, "loewdin_charges_e": {"Si159": 1.19, "Cl160": -0.2, "mean of all atoms": 0.08}, "homo_lumo_gap_eV": {"r²SCAN+rVV10": 7.08, "HSE06-D3(BJ)": 7.89}}, {"state": "the path's start", "is": "a minimum", "energy_eV": -0.37, "lengths_Å": {"Si159–Si11": 4.37, "Cl160–Si12": 3.24, "Si159–Cl160": 2.04}, "bonded_neighbours_Å": {"Si11": "Si12 2.31, Si27 2.38, Si23 2.38", "Si12": "Si11 2.31, Si28 2.33, Si24 2.33", "Si159": "Cl161 2.02, Cl163 2.02, Cl162 2.02, Cl160 2.04", "Cl160": "Si159 2.04"}, "loewdin_charges_e": {"Si11": -0.17, "Si12": 0.23, "Si159": 1.17, "Cl160": -0.18, "mean of all atoms": 0.04}, "gap_eV": {"r²SCAN+rVV10": 1.25, "HSE06-D3(BJ)": 1.65}, "dipole_e_Å": 0.28}, {"state": "the saddle", "is": "a saddle", "energy_eV": -0.03, "lengths_Å": {"Si159–Si11": 3.24, "Cl160–Si12": 2.41, "Si159–Cl160": 2.16}, "angles_deg": {"Cl160–Si159–Si11": 79, "Si159–Cl160–Si12": 106}, "imaginary_wavenumber_per_cm": 123, "bonded_neighbours_Å": {"Si11": "Si12 2.35, Si27 2.38, Si23 2.38", "Si12": "Si28 2.34, Si24 2.34, Si11 2.35, Cl160 2.41", "Si159": "Cl161 2.02, Cl163 2.02, Cl162 2.06, Cl160 2.16", "Cl160": "Si159 2.16, Si12 2.41"}, "loewdin_charges_e": {"Si11": -0.21, "Si12": 0.27, "Si159": 1.09, "Cl160": -0.07, "mean of all atoms": 0.04}, "gap_eV": {"r²SCAN+rVV10": 1.62, "HSE06-D3(BJ)": 2.05}, "dipole_e_Å": 0.19}, {"state": "the path's end", "is": "a minimum", "energy_eV": -2.6, "lengths_Å": {"Si159–Si11": 2.34, "Cl160–Si12": 2.08, "Si159–Cl160": 4.41}, "bonded_neighbours_Å": {"Si11": "Si159 2.34, Si27 2.36, Si23 2.36, Si12 2.43", "Si12": "Cl160 2.08, Si24 2.36, Si28 2.36, Si11 2.43", "Si159": "Cl162 2.04, Cl161 2.06, Cl163 2.06, Si11 2.34", "Cl160": "Si12 2.08"}, "loewdin_charges_e": {"Si11": -0.05, "Si12": 0.39, "Si159": 0.92, "Cl160": -0.23, "mean of all atoms": 0.04}, "gap_eV": {"r²SCAN+rVV10": 1.95, "HSE06-D3(BJ)": 2.41}, "dipole_e_Å": -0.08}]}, "structures": {"about": "Positions in Å of the reacting groups and the atoms that hold them, with the vacuum along +z. The slab is periodic in its plane, so two bonded atoms may be printed a cell apart. The minima and saddles are r²SCAN+rVV10's.", "the path's start": "Si11 8.24 7.69 15.21; Si12 10.46 7.69 14.54; Si23 7.81 5.82 13.80; Si24 11.42 5.72 13.75; Si27 7.81 9.56 13.80; Si28 11.42 9.66 13.75; Si159 10.92 7.69 18.67; Cl160 12.32 7.69 17.19; Cl161 9.78 6.03 18.50; Cl162 11.87 7.69 20.45; Cl163 9.78 9.35 18.49", "the saddle": "Si11 8.30 7.69 15.21; Si12 10.59 7.69 14.68; Si23 7.80 5.82 13.82; Si24 11.43 5.72 13.74; Si27 7.80 9.55 13.82; Si28 11.43 9.66 13.74; Si159 9.60 7.68 18.18; Cl160 11.38 7.70 16.96; Cl161 8.63 5.91 18.24; Cl162 10.63 7.69 19.96; Cl163 8.61 9.44 18.25", "the path's end": "Si11 8.40 7.69 14.97; Si12 10.83 7.69 14.96; Si23 7.79 5.75 13.77; Si24 11.42 5.75 13.75; Si27 7.79 9.62 13.77; Si28 11.42 9.62 13.75; Si159 7.27 7.70 17.03; Cl160 11.68 7.69 16.85; Cl161 6.05 6.05 17.17; Cl162 8.47 7.73 18.67; Cl163 6.02 9.33 17.13"}, "run_times": ["relaxations with the learned potential PET-MAD and D3(BJ) (158 atoms): 36 s on 8 vCPUs (Intel Xeon).", "search for the step's paths with the learned potential PET-MAD and D3(BJ) (163 atoms): 2,577 s on 16 vCPUs (AMD EPYC).", "r²SCAN+rVV10 relaxation in our DFT code, with the learned potential PET-MAD choosing the steps, 3 runs (158 to 163 atoms): 67 to 224 s each on 16 vCPUs (AMD EPYC).", "r²SCAN+rVV10 single point in our DFT code, with a search for lower electronic states, 6 runs (158 to 163 atoms): 141 to 313 s each on 16 vCPUs (AMD EPYC, Intel Xeon).", "r²SCAN+rVV10 relaxation of a molecule in our DFT code, with the learned potential PET-MAD choosing the steps (5 atoms): 13 s on 8 vCPUs (AMD EPYC).", "r²SCAN+rVV10 single point of a molecule in our DFT code, with a search for lower electronic states (5 atoms): 20 s on 8 vCPUs (AMD EPYC).", "r²SCAN+rVV10 search for saddles and their ends in our DFT code, with the learned potential PET-MAD choosing the steps (163 atoms): 1,014 s on 16 vCPUs (AMD EPYC).", "rev-vdW-DF2 single point of a molecule in our DFT code, with a search for lower electronic states (5 atoms): 12 s on 8 vCPUs (AMD EPYC).", "RPBE single point of a molecule in our DFT code, with a search for lower electronic states (5 atoms): 16 s on 8 vCPUs (Intel Xeon).", "HSE06-D3(BJ) single point of a molecule in our DFT code, with a search for lower electronic states (5 atoms): 14 s on 8 vCPUs (AMD EPYC).", "rev-vdW-DF2 single point in our DFT code, with a search for lower electronic states (158 atoms): 67 s on 16 vCPUs (AMD EPYC).", "RPBE single point in our DFT code, with a search for lower electronic states (158 atoms): 57 s on 16 vCPUs (AMD EPYC).", "HSE06-D3(BJ) single point in our DFT code, with a search for lower electronic states (158 atoms): 22 s on one H200.", "rev-vdW-DF2 single points on 3 structures in our DFT code, with a search for lower electronic states (163 atoms): 304 s on 16 vCPUs (AMD EPYC).", "RPBE single points on 3 structures in our DFT code, with a search for lower electronic states (163 atoms): 248 s on 16 vCPUs (AMD EPYC).", "HSE06-D3(BJ) single points on 3 structures in our DFT code, with a search for lower electronic states (163 atoms): 65 s on one H200.", "r²SCAN+rVV10 force constants by finite differences in our DFT code, 4 runs (158 to 163 atoms): 352 to 1,282 s each on 16 vCPUs (AMD EPYC).", "r²SCAN+rVV10 force constants by finite differences in our DFT code (5 atoms): 76 s on 8 vCPUs (AMD EPYC).", "single points of a molecule or a capped cluster in HSE06-D3(BJ), ωB97M-V, r²SCAN+rVV10, in a triple-zeta basis, in our DFT code, 5 runs (5 to 26 atoms): 7 to 67 s each on 8 vCPUs (AMD EPYC, Intel Xeon)."]}